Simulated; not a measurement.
{"formula": "C3H12Ga2N2Se7", "space_group": "P2_1", "property": "effective masses", "method": {"name": "r²SCAN+rVV10 without spin–orbit coupling or phonons, as the bare bands' conductivity masses, averaged over each edge's carriers at 300 K", "program": "The DFT code and BoltzTraP2 26.3.1", "known_error": "In our tests against HSE06 with spin–orbit coupling, r²SCAN's mean masses were 8% off for the electrons of 12 semiconductors and 13% off for the holes of nine, which were mostly too light."}, "notes": ["A carrier's mass is the harmonic mean over directions.", "The distance to the next band is the least at one k-point, among the states within 0.1 eV of the edge.", "Coordinates of k are in the reciprocal axes of the conventional cell.", "The remaining notes are on the crystal's structure and ground state.", "The gap in r²SCAN+rVV10 is typically 20 to 30% too narrow, by our tests."], "caution": "The crystal's structure or ground state is in some doubt; see the notes after the results.", "structure": {"cell": {"a": 7.392, "b": 12.582, "c": 8.07, "beta": 91.67}, "sites": [["N", "2a", 0.013, 0, 0.3837], ["N", "2a", 0.3273, 0.718, 0.938], ["H", "2a", -0.0187, 0.072, 0.4352], ["H", "2a", 0.074, 0.4445, 0.5686], ["H", "2a", 0.021, 0.9202, 0.1581], ["H", "2a", 0.0461, 0.7072, 0.9133], ["H", "2a", 0.129, 0.046, 0.1621], ["H", "2a", 0.1721, 0.5314, 0.003], ["H", "2a", 0.1434, 0.9807, 0.4268], ["H", "2a", 0.1637, 0.6986, 0.725], ["H", "2a", 0.2813, 0.5179, 0.8129], ["H", "2a", 0.3294, 0.7001, 0.0638], ["H", "2a", 0.3305, 0.8, 0.9261], ["H", "2a", 0.4451, 0.6912, 0.8867], ["Ga", "2a", 0.3989, 0.4973, 0.3286], ["Ga", "2a", 0.4692, 0.2707, 0.5888], ["C", "2a", 0.0091, 0.0024, 0.1988], ["C", "2a", 0.1629, 0.5522, 0.8716], ["C", "2a", 0.1632, 0.6723, 0.8542], ["Se", "2a", 0.1529, 0.3741, 0.2803], ["Se", "2a", 0.1668, 0.0871, 0.7918], ["Se", "2a", 0.2662, 0.2638, 0.8188], ["Se", "2a", 0.2601, 0.6698, 0.3506], ["Se", "2a", 0.3173, 0.2149, 0.3336], ["Se", "2a", 0.4085, 0.9868, 0.9092], ["Se", "2a", 0.4522, 0.9551, 0.4145]], "relaxed_in": "r²SCAN+rVV10", "starting_structure": "a measured one from the Crystallography Open Database"}, "values": {"electron_mass_mₑ": 1.7, "electron_masses_by_direction_mₑ": {"along b": 1.1, "at 22° from [101]": 1.2, "at 17° from [10−1]": 27}, "electron_density_of_states_mass_mₑ": 4.6, "effective_density_of_conduction_states_at_300_K_per_cm3": 2.5e+20, "conduction_bottom_at": "zone-boundary point k = (0, 0, 0.5)", "distance_to_the_next_conduction_band_eV": 0.0, "hole_mass_mₑ": 3.0, "hole_masses_by_direction_mₑ": {"along b": 1.5, "at 2° from a": 3.4, "at 2° from the normal to the ab plane": 24}, "hole_density_of_states_mass_mₑ": 4.6, "effective_density_of_valence_states_at_300_K_per_cm3": 2.5e+20, "valence_top_at": "zone-boundary point k = (0, 0, 0.5)", "distance_to_the_next_valence_band_eV": 0.01}, "ground_state": {"method": "r²SCAN+rVV10", "program": "dft", "energy_above_hull_meV_per_atom": 16, "magnetic_order": "none"}, "notes_on_the_results": {"notes": ["The remaining notes are on the crystal's structure and ground state.", "The crystal's relaxation moved far from the starting structure."]}, "run_times": {"this_property": ["r²SCAN+rVV10 single point with band energies, 7 runs (52 atoms, 16 k-points): from 13 s (bands at 1 k-point) to 5.7 min (bands at 320 k-points) on 16 vCPUs, summing to 23 min.", "BoltzTraP2, band interpolation and Boltzmann transport (52 atoms, 6 bands, 698 irreducible k-points): 11 s on 4 vCPUs (AMD EPYC).", "Together these used 6.1 vCPU-hours."]}}